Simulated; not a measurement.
{"step": "TaCl5* → TaCl4* + Cl*", "covered_by": "CH3*, 10 in the cell, or 7.2 a nm²", "face": "Al₃Ta(110)", "about": "Part of a network of reactions for the thermal atomic layer deposition of Al3Ta on itself. The slab was cut from the crystal at rev-vdW-DF2's lattice (a = 3.846, c = 8.550 Å), and is 8.1 Å thick, with its lowest 57% of atoms held and Al outermost. In rev-vdW-DF2 it had the lowest surface energy of 23 endings of 9 low-index faces that aren't polar, each in its smallest cell, at chemical potentials midway between those of the film's equilibria with its two neighbouring solids. In rev-vdW-DF2's tests of this slab with Cl, CO and an adatom, a finer k-mesh than the energies' moved an energy of adsorption by up to 0.01 eV (0.7%), a wider cell (where the site was the same) by 0.01 eV (0.6%), and more held layers by 0.04 eV (2.3%), where the percentages are of those energies' mean size.", "method": "Plane-wave PAW DFT in our DFT code. rev-vdW-DF2 made the structures and vibrations, from starts that learned potentials proposed, and r²SCAN+rVV10, optB88-vdW and RPBE are single points on those structures. optB88-vdW is close kin to rev-vdW-DF2, so their agreement shows little. RPBE has no dispersion, so it binds large fragments too weakly, to the slab and to each other. A star marks what is adsorbed. Energies are electronic, with no zero-point energy unless they say so. PET-MAD ran with D3 dispersion. The slab is Al66Ta18, with its lowest 48 atoms held, in a cell of 1.40 nm² by 30 Å, with a dipole correction. Its k-mesh is 2×2 shifted for structures and 3×3 for energies, which are extrapolated from a Gaussian smearing of 0.2 eV. Each energy had a search for lower electronic states. rev-vdW-DF2's also tested for a magnet, and the other methods have spin only where it found one. In a bond or a structure the slab's atoms are marked (s) and the layer's (l), and z is from the slab's highest atom under the layer alone. Atoms count as bonded within 1.22 times the sum of their covalent radii plus 0.1 Å, and hollows of different stacking aren't told apart. Wavenumbers are with the slab held still, so by the reduced mass the stretch of a bond to one of its atoms is too low, by up to about half where that atom is much the lighter. The layer is held still too, so the stretch of a heavy atom's bond to one of its light atoms can be several times too low. The layer's copies are spectators, and whatever the equation names is added to them. Every structure has that same count, which stay whole on the slab but are arranged anew, and its energy is taken against the layer alone, as its own search arranged it, which needn't be the lowest way. What is added can squeeze the spectators into the rest of a small cell, which can cost more than on a wide face at this coverage. Only a metal atom that is added, bare or in a complex, may bond to spectators, and not if one of its ligands is their like. Any other bond to one counts as another species, and so as another step. Whether such a layer would form, or last at a process's temperature, isn't tested here. Each reactant and product is at its lowest found, in a cell of its own with the whole layer. But TaCl5* was sought by landing the free molecule, so a lower form may lie behind a barrier. A path may pass through such a form, and the values still count from the given one.", "the_layer_alone_in_rev-vdW-DF2": {"copies_by_their_bonds": {"C to 1 Al": 9, "C to 1 Al and 1 Ta; H to 1 Ta": 1}}, "search": "The learned potential PET-MAD began 18 scans and 40 guesses with the bonds half made, tried tops in 96 further arrangements of the spectators, and refined the lowest. DFT tried 2 of its lowest paths, and a lower one may exist. Moves between sites, of the spectators too, are taken to be faster than the step.", "known_errors": ["Against 15 barriers of small molecules on Ru, Rh, Ir and NiAl, derived from measurements (three are those of functionals that match molecular beams, one of them RPBE), the mean absolute error was 0.41 eV (46% of the mean size) in rev-vdW-DF2, 0.50 (55%) in r²SCAN+rVV10, 0.35 (39%) in optB88-vdW and 0.16 (18%) in RPBE. On average rev-vdW-DF2 put the 7 from the gas 0.56 eV (77%) too low, the 5 splittings on the surface 0.29 eV (31%) too low and the 3 recombinations 0.28 eV (22%) too high. In rev-vdW-DF2, 29 differences between them of over 0.2 eV (0.87 on average) were 58% off, and 86% had the right sign. So rev-vdW-DF2 missed our pass mark (0.2 eV and 25%, with differences under 50% off and 85% right in sign). RPBE met it. Trends between faces are barely tested. No measured case had a halogen, a precursor or a large ligand, or was on Mo or a silicide.", "In all 26 whole reactions that were checked against tabulated enthalpies (of metal halides, carbonyls and RuO₄), all four methods put the way from the gaseous precursor to the film too far uphill, by a mean 1.6 to 1.9 eV a molecule (47% to 57% of the mean size). Their spread doesn't show this error, and how it's shared among the steps is unknown.", "That check is of clean faces. Among spectators only two values were checked, water's binding among O on Ru and CO's barrier to burning among O on Rh (with 0.44 of a layer, against the measured 0.5), and the mean absolute error was 0.18 eV (20% of the mean size) in rev-vdW-DF2, 0.33 (37%) in r²SCAN+rVV10, 0.18 (21%) in optB88-vdW and 0.27 (30%) in RPBE. These are too few for a pass.", "A lower arrangement may exist. A fragment that is no step's reactant has seldom had such a start.", "Of 161 random states and tops on covered faces, a search twice as long from another seed found one lower by over 0.1 eV for 29 (18%), by 1.12 eV at most, and only a higher one for 25. It found one for 1 of the 2 that had none.", "In 14 random cases with no spin in the narrower cells, VASP's r²SCAN+rVV10 gave the saddles' heights over their two ends within 0.008 eV of this program's on average (1.0% of their mean size), and 0.04 eV at worst."], "outcome": "On the lowest proposed path DFT couldn't converge this step's saddle, so the barrier is only an estimate, which may be too high or too low. The top is no stationary point: DFT relaxed it with its reacting coordinates held where PET-MAD's path was highest, and with springs on any other bond within the adsorbate that was about to part. ", "top_above_the_reactants_eV": {"clean": {"rev-vdW-DF2": 0.28, "r²SCAN+rVV10": 0.36, "optB88-vdW": 0.3, "RPBE": 0.31}}, "top_above_the_free_molecule_eV": {"clean": {"rev-vdW-DF2": -2.02, "r²SCAN+rVV10": -2.21, "optB88-vdW": -2.03, "RPBE": -0.62}}, "in_rev-vdW-DF2": {"apart": {"TaCl5*": "it lies clear of the slab"}, "at_the_top": {"bonds_to_the_slab_Å": {"Cl5–Al(s)": [2.39, 2.45]}, "own_bonds_Å": {"Ta1–Cl2": 2.27, "Ta1–Cl3": 2.27, "Ta1–Cl4": 2.26, "Ta1–Cl6": 2.26}, "bader_charge_e": -0.72, "bader_charges_e": {"Ta1": 2.13, "Cl2": -0.5, "Cl3": -0.5, "Cl4": -0.5, "Cl5": -0.85, "Cl6": -0.5}, "work_function_eV": {"the_layer_alone": 4.54, "with_it": 4.37}, "moment_of_the_cell_μB": 0.84, "wavenumbers_cm-1": "13i 11i 13 17 24 36 40 88 91 99 107 112 113 213 376 396 399 403", "to_the_nearest_spectators_Å": ["Cl5–H(l) 2.83", "Cl4–H(l) 2.90", "Cl5–H(l) 2.90"], "structure_Å": "Ta1 0.00 0.00 5.67; Cl2 2.04 0.33 6.61; Cl3 -1.72 -0.04 7.15; Cl4 -0.38 1.79 4.35; Cl5 1.41 -0.25 1.75; Cl6 0.06 -2.07 4.77; Al(s) 0.00 -0.31 -0.25; Al(s) 2.71 -0.27 -0.26; H(l) -1.33 -0.75 2.23; H(l) -1.29 3.46 2.16; H(l) 4.23 0.10 2.33"}}, "notes": ["TaCl5* is bound differently on the clean face (Ta to 4 Al and 1 Ta; Cl to 1 Al (×4)), so the two faces' values are of unlike states.", "The two faces' tops are bound in unlike ways, so their difference includes a change of path.", "In RPBE the reactant lies above the free molecule at this structure, so barriers and rates from that state mean little there."], "doubts": ["Some of these results are doubtful; see the notes after them."], "notes_on_the_results": {"doubts": ["In rev-vdW-DF2 2 of 5 starts of TaCl5* didn't stay as they were. The lowest of those moved an atom of the surface by 2.2 Å, 0.66 eV below the given state, which may be short-lived.", "The clean face's top had the program's warning on its electronic state: unconfirmed state."]}, "run_times": ["a search for a fragment's layers with the learned potential PET-MAD (172 atoms): 5,309 s on 16 vCPUs (AMD EPYC).", "anneals by molecular dynamics, and relaxations with a learned potential, and not DFT (124 atoms): 147 s on one shared H100.", "relaxations with a learned potential, and not DFT (124 atoms): 4 s on one shared H100.", "rev-vdW-DF2 relaxation of a slab in our DFT code, 5 runs (124 atoms): 135 to 357 s each on 16 vCPUs (AMD EPYC).", "rev-vdW-DF2 single point on a slab in our DFT code, with a search for lower electronic states, 5 runs (124 atoms): 40 to 485 s each on 16 vCPUs (AMD EPYC, Intel Xeon).", "a search for a fragment's poses with the learned potential PET-MAD (90 atoms): 1,023 s on 16 vCPUs (Intel Xeon).", "a search for a step's saddles with the learned potential PET-MAD, 2 runs (90 to 130 atoms): 543 to 5,251 s each on 16 vCPUs (Intel Xeon).", "a search for a fragment's poses among spectators with the learned potential PET-MAD (130 atoms): 1,619 s on 16 vCPUs (AMD EPYC).", "rev-vdW-DF2 search for a saddle and its ends in our DFT code, with the learned potential PET-MAD choosing the steps (130 atoms): 6,123 s on 16 vCPUs (Intel Xeon).", "r²SCAN+rVV10 single point on a slab in our DFT code, with a search for lower electronic states, 2 runs (124 atoms): 282 to 502 s each on 16 vCPUs (Intel Xeon).", "optB88-vdW single point on a slab in our DFT code, with a search for lower electronic states, 2 runs (124 atoms): 75 to 262 s each on 16 vCPUs (AMD EPYC, Intel Xeon).", "RPBE single point on a slab in our DFT code, with a search for lower electronic states, 2 runs (124 atoms): 49 to 87 s each on 16 vCPUs (AMD EPYC).", "rev-vdW-DF2 single point on a slab in our DFT code, with a search for lower electronic states (130 atoms): 341 s on 32 vCPUs (AMD EPYC).", "r²SCAN+rVV10 single point on a slab in our DFT code, with a search for lower electronic states (130 atoms): 679 s on 32 vCPUs (Intel Xeon).", "optB88-vdW single point on a slab in our DFT code, with a search for lower electronic states (130 atoms): 357 s on 32 vCPUs (AMD EPYC).", "RPBE single point on a slab in our DFT code, with a search for lower electronic states (130 atoms): 399 s on 32 vCPUs (Intel Xeon).", "rev-vdW-DF2 force constants of an adsorbate by finite differences in our DFT code (130 atoms): 2,109 s on 16 vCPUs (Intel Xeon)."]}